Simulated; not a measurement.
{"formula": "BaCrF6", "space_group": "C2/m", "property": "pair of antisites", "of": {"defect": "Ba and Cr on each other's sites", "charge": 0}, "method": {"name": "r²SCAN+U (U = 1 eV on Cr) supercell, relaxed in a fixed cell", "program": "dft", "known_error": "It wasn't checked against measurement; in our tests larger cells changed it by up to 0.52 eV, and may change it by more where the two atoms aren't neighbours or leave their sites."}, "notes": ["Only the neutral defect was calculated, though in a crystal with a gap a charged one may cost less.", "The remaining notes are on the crystal's structure and ground state.", "In our tests on five chlorides and bromides, the gap in r²SCAN with a U was up to 1.5 eV too narrow. We have tested no fluoride, whose gap may be several eV too narrow.", "r²SCAN+U can choose the wrong magnetic order, or give one to a crystal that really has none.", "With a U, an order of the d orbitals can distort a crystal far more than it really does."], "caution": "The crystal's structure or ground state is in some doubt; see the notes after the results.", "structure": {"cell": {"a": 6.433, "b": 7.43, "c": 4.774, "beta": 102.79}, "sites": [["Ba", "2a", 0, 0, 0], ["Cr", "2d", 0, 0.5, 0.5], ["F", "4i", 0.2289, 0, 0.577], ["F", "8j", 0.0949, 0.3299, 0.7697]], "relaxed_in": "r²SCAN+U (U = 1 eV on Cr)", "starting_structure": "a measured one from the Crystallography Open Database"}, "values": {"energy_to_exchange_two_nearby_atoms_eV": null}, "ground_state": {"method": "r²SCAN+U", "program": "dft", "energy_above_hull_meV_per_atom": 0, "magnetic_order": "ferromagnetic", "kind_of_order_is_decided_in_this_method": false}, "notes_on_the_results": {"notes": ["Its energy isn't settled. Of the 18 atoms over 5.1 Å away, it moves 3 by more than the 0.5 Å that is allowed. The largest such move is F's 0.59 Å, so the supercell may be too small for it, or the crystal unstable. In a supercell of 72 atoms that repeats every 10.3 Å, the calculation gave 4.35 eV for the exchange of Ba–Cr (3.56 Å). A lone swap's energy in this crystal may be very different, so nothing here counts as a value. A learned potential (PET-OMat) finds the crystal itself ready to distort, which may be its own error, so DFT started from the undistorted crystal. Other minima weren't looked for, and one may be lower.", "The remaining notes are on the crystal's structure and ground state.", "The crystal's relaxation began in space group R-3m with 8 atoms in the primitive cell, and didn't keep that symmetry.", "Learned potentials relaxed some other structures of this formula and put them higher, and DFT didn't calculate them, so one may still be lower.", "The magnetic order is undecided, since the lowest states are too close to rank with confidence.", "The gap depends on the order: in r²SCAN+U and on the same k-points, another state, with opposed spins and no net moment, has a gap that is 0.10 eV wider."]}, "run_times": {"this_property": ["The learned potential PET-OMat, relaxations of a supercell with an antisite pair (72 atoms, 1 defect position): 41 s on 16 vCPUs (AMD EPYC).", "r²SCAN+U relaxation in a fixed cell, 2 runs (72 atoms, 8 k-points, spin-polarised): 3.1 min (8 steps) and 17 min (39 steps) on 16 vCPUs.", "r²SCAN+U single point, 4 runs (spin-polarised): from 15 s (8 atoms, 243 k-points) to 3.7 min (72 atoms, 3×3×3 k-mesh) on 16 vCPUs, summing to 8.2 min.", "r²SCAN+U single point (8 atoms, 72 k-points, spin-polarised): 18 s on 4 vCPUs (Intel Xeon).", "Together these used 7.8 vCPU-hours.", "Its runs, timed or not, include those on the perfect crystal."]}}